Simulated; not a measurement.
{"series": "Core levels of the bare (110) faces of zinc-blende semiconductors", "what_changes": "the compound", "about": "These values are gathered from the members' own records, and the series may have further members that aren't given here. A pair of members is compared in the methods that have both. The methods disagree on it if two put it in opposite orders, each by more than any stated margin, and it's otherwise too close to tell if one is within that margin. Signs are counted likewise. A percentage is null where the mean size is within the margin. Agreement between methods doesn't show that they're right.", "quantities": [{"quantity": "shift from the substrate's own line, of a top atom of the substrate's anion, in eV", "methods_and_checks": ["Plane-wave PAW DFT in VASP 6.6.1, as the difference of total energies with and without a core hole, corrected on a surface for the hole's periodic images. Each functional takes the same structure, which r²SCAN+rVV10 in our DFT code relaxed, mostly from a learned potential's proposal. Each element's binding energies are tied to one measured line, so the functionals' agreement on their size shows little, and it's their changes between members that test them. The runs have a frozen core, and on our test molecules r²SCAN's 2p shifts of Al, Si, P and S were on average 6 to 7% larger than all-electron PySCF's, by up to 0.6 eV, and some metals' were off by as large a share or more. A small shift whose initial- and final-state parts nearly cancel can be off by a larger one. A member with unlike atoms of an element gives the sort that its note names. Unless the quantity names an element, that atom can be of another element from one member to the next, as the one that binds comes first. Outside metals each face has its own zero, its vacuum level, so a change of binding energy between faces includes that of their potentials, and spectra wouldn't show it as it stands. Members can differ in their site and coverage, and their own records have the known errors."], "members": [{"member": "bare GaP(110)", "note": "2p3/2 of P bonded to 3 Ga", "r²SCAN": -0.28, "HSE06": -0.29, "PBEsol": -0.26}, {"member": "bare GaAs(110)", "note": "3d5/2 of As bonded to 3 Ga", "r²SCAN": -0.21, "HSE06": -0.21, "PBEsol": -0.19}, {"member": "bare GaSb(110)", "note": "3d5/2 of Sb bonded to 3 Ga; its own record has a doubt. Its energy was slow to settle, probably as electrons drifted into a level that the hole pulls down, so every functional's value may include some or all of that transfer.", "r²SCAN": -0.29, "HSE06": -0.29, "PBEsol": -0.27}, {"member": "bare InP(110)", "note": "2p3/2 of P bonded to 3 In", "r²SCAN": -0.17, "HSE06": -0.17, "PBEsol": -0.16}, {"member": "bare In₀.₅Ga₀.₅As(110)", "note": "3d5/2 of As bonded to Ga and 2 In; its sort is unchecked against measurements", "r²SCAN": -0.18, "HSE06": -0.18, "PBEsol": -0.16}, {"member": "bare InAs(110)", "note": "3d5/2 of As bonded to 3 In", "r²SCAN": -0.13, "HSE06": -0.14, "PBEsol": -0.12}, {"member": "bare zinc-blende ZnS(110)", "note": "2p3/2 of S bonded to 3 Zn; its sort is unchecked against measurements", "r²SCAN": -0.2, "HSE06": -0.21, "PBEsol": -0.17}], "agreement": {"margin": 0.1, "all methods": {"on_each_member's_sign": {"agree": 7, "disagree": 0}, "on_each_pair's_order": {"agree": 4, "disagree": 0, "too_close_to_tell": 17}}, "HSE06 against r²SCAN": {"on_each_member's_sign": {"agree": 7, "disagree": 0}, "on_each_pair's_order": {"agree": 5, "disagree": 0, "too_close_to_tell": 16}, "mean_difference": -0.00429, "mean_absolute_difference_as_percent_of_the_mean_size": 2.1, "mean_absolute_difference_in_changes_between_members_as_percent_of_their_mean_size": null}, "PBEsol against r²SCAN": {"on_each_member's_sign": {"agree": 7, "disagree": 0}, "on_each_pair's_order": {"agree": 4, "disagree": 0, "too_close_to_tell": 17}, "mean_difference": 0.0186, "mean_absolute_difference_as_percent_of_the_mean_size": 8.9, "mean_absolute_difference_in_changes_between_members_as_percent_of_their_mean_size": null}}}, {"quantity": "shift from the substrate's own line, of a top atom of the substrate's cation, metal or semiconductor, in eV", "methods_and_checks": ["Plane-wave PAW DFT in VASP 6.6.1, as the difference of total energies with and without a core hole, corrected on a surface for the hole's periodic images. Each functional takes the same structure, which r²SCAN+rVV10 in our DFT code relaxed, mostly from a learned potential's proposal. Each element's binding energies are tied to one measured line, so the functionals' agreement on their size shows little, and it's their changes between members that test them. The runs have a frozen core, and on our test molecules r²SCAN's 2p shifts of Al, Si, P and S were on average 6 to 7% larger than all-electron PySCF's, by up to 0.6 eV, and some metals' were off by as large a share or more. A small shift whose initial- and final-state parts nearly cancel can be off by a larger one. A member with unlike atoms of an element gives the sort that its note names. Unless the quantity names an element, that atom can be of another element from one member to the next, as the one that binds comes first. Outside metals each face has its own zero, its vacuum level, so a change of binding energy between faces includes that of their potentials, and spectra wouldn't show it as it stands. Members can differ in their site and coverage, and their own records have the known errors."], "members": [{"member": "bare GaP(110)", "note": "2p3/2 of Ga bonded to 3 P", "r²SCAN": 0.3, "HSE06": 0.34, "PBEsol": 0.28}, {"member": "bare GaAs(110)", "note": "2p3/2 of Ga bonded to 3 As", "r²SCAN": 0.29, "HSE06": 0.34, "PBEsol": 0.27}, {"member": "bare GaSb(110)", "note": "2p3/2 of Ga bonded to 3 Sb; its own record has a doubt. Its energy was slow to settle, probably as electrons drifted into a level that the hole pulls down, so every functional's value may include some or all of that transfer.", "r²SCAN": 0.27, "HSE06": 0.33, "PBEsol": 0.19}, {"member": "bare InP(110)", "note": "3d5/2 of In bonded to 3 P", "r²SCAN": 0.29, "HSE06": 0.33, "PBEsol": 0.28}, {"member": "bare In₀.₅Ga₀.₅As(110)", "note": "3d5/2 of In bonded to 3 As; its sort is unchecked against measurements", "r²SCAN": 0.33, "HSE06": 0.37, "PBEsol": 0.31}, {"member": "bare InAs(110)", "note": "3d5/2 of In bonded to 3 As", "r²SCAN": 0.3, "HSE06": 0.34, "PBEsol": 0.29}, {"member": "bare zinc-blende ZnS(110)", "note": "2p3/2 of Zn bonded to 3 S; its sort is unchecked against measurements", "r²SCAN": 0.34, "HSE06": 0.35, "PBEsol": 0.34}], "agreement": {"margin": 0.1, "all methods": {"on_each_member's_sign": {"agree": 7, "disagree": 0}, "on_each_pair's_order": {"agree": 0, "disagree": 0, "too_close_to_tell": 21}}, "HSE06 against r²SCAN": {"on_each_member's_sign": {"agree": 7, "disagree": 0}, "on_each_pair's_order": {"agree": 0, "disagree": 0, "too_close_to_tell": 21}, "mean_difference": 0.04, "mean_absolute_difference_as_percent_of_the_mean_size": 13.2, "mean_absolute_difference_in_changes_between_members_as_percent_of_their_mean_size": null}, "PBEsol against r²SCAN": {"on_each_member's_sign": {"agree": 7, "disagree": 0}, "on_each_pair's_order": {"agree": 0, "disagree": 0, "too_close_to_tell": 21}, "mean_difference": -0.0229, "mean_absolute_difference_as_percent_of_the_mean_size": 7.5, "mean_absolute_difference_in_changes_between_members_as_percent_of_their_mean_size": null}}}]}